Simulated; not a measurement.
{"formula": "Sc2HfRu3", "space_group": "P4/mmm", "property": "optical response and colour of a metal", "method": {"name": "r²SCAN", "program": "dft", "known_error": "In our tests on 21 metals, its reflectance near 633 nm missed the measured one by 4 percentage points in the median, but by 19 to 28 in copper, TiN and AuAl₂, and in an earlier test by 38 in VN."}, "notes": ["The spectrum is that of independent particles, without local fields or spin–orbit coupling. The free electrons' damping isn't calculated, but taken as 0.1 eV. The transitions between bands are smeared by 0.1 eV, and their lifetimes, which would smooth peaks and dips, are left out.", "A reflectance is a flat surface's at normal incidence, and the colour is that of its mirror reflection in daylight. They and ε are means over polarisations. The film is free-standing and has that mean ε, and the sunlight is AM1.5G. The sphere is far smaller than the wavelength, and a value for a range is a mean over photon energy. The dip is the lowest clear local minimum from 390 to 750 nm, and its place is only rough.", "The lowest plasmon is taken as the first energy at which ε₁ rises through zero with an ε₂ under 2, or under 5 if that zero is sharp. The strongest peak of energy loss can lie far higher. Over 8 eV ε₁ often grazes zero, so the plasmon can be many eV wide, and another zero could have counted. Its energy hasn't been tested against measurement."], "structure": {"cell": {"a": 3.205, "c": 9.618}, "sites": [["Sc", "2g", 0, 0, 0.3358], ["Hf", "1a", 0, 0, 0], ["Ru", "1d", 0.5, 0.5, 0.5], ["Ru", "2h", 0.5, 0.5, 0.1637]], "relaxed_in": "r²SCAN", "starting_structure": "a calculated one from the Alexandria database"}, "values": {"unscreened_plasma_energy_of_free_electrons_eV": 6.51, "polarisation_of_plasmon_and_onset": "none, as they are those of the mean ε", "lowest_plasmon_eV": 11.85, "interband_onset_eV": null, "reflectance_percent": {"450 nm": 41, "550 nm": 47, "633 nm": 43, "650 nm": 41}, "permittivity_at_633_nm": {"ε1": 8.4, "ε2": 15}, "dip_in_reflectance": {"wavelength_nm": 700, "reflectance_percent": 39}, "interband_ε2": {"0.5 eV": 32, "0.75 eV": 11, "1 eV": 3.9, "1.25 eV": 2.9, "1.5 eV": 9.1, "2 eV": 15, "3 eV": 14, "5 eV": 14}, "colour_CIELAB": {"L*": 73, "a*": -3, "b*": 4, "C*": 6}, "sunlight_absorbed_by_an_opaque_piece_percent": 44, "daylight_through_a_10_nm_film_percent": 27, "width_of_hyperbolic_range_eV": 0.0, "absorption_of_a_small_sphere_in_water_um2_per_um3": {"400 to 700 nm": 12, "700 to 1350 nm": 9.7}, "mean_interband_ε2_from_800_to_2500_nm": 9.5}, "ground_state": {"method": "r²SCAN", "program": "dft", "energy_above_hull_meV_per_atom": 4, "magnetic_order": "none"}, "notes_on_the_results": {"notes": ["The mean ε₁ first rises through zero at 1.41 eV, but with an ε₂ of 7.4 that is too damped to count as a plasmon. The lowest zero that is sharp, or has little loss, is the plasmon at 11.85 eV.", "Up to 8 eV, the mean ε₂ of the transitions between bands has local peaks of 17 at 2.2 eV and 22 at 4.0 eV. It is already over 1 at 0.3 eV, the lowest energy that is looked at, so no onset is given. A clear window, in which it stays under 1 just above the plasmon, is looked for only where the plasmon lies under 5 eV.", "Between 0.5 and 5 eV, a small sphere of it in water absorbs with its most prominent peak at 1.33 eV, where its cross-section for each volume is 24 μm² per μm³ and ε is −3.5 + 5.5i for the polarisation that absorbs most. By 5 eV that cross-section has risen further, to 36. The sphere's plasmon needs ε₁ near −3.5 and a small ε₂.", "From 1.40 eV to 1.51 eV, ε₁ is negative for one polarisation and positive for another. But to count as hyperbolic it has to be larger in size than ε₂ in both, and no such range is 0.05 eV wide. Within that stretch it comes nearest at 1.42 eV, where ε is 1.5 + 7.5i across c and −1.8 + 8.0i along c."]}, "run_times": {"this_property": ["r²SCAN single point with independent-particle optics (6 atoms, 588 k-points, 147-point k-mesh for the optics, 110 bands, k·p interpolation between the k-points): 56 s on 4 vCPUs (AMD EPYC)."]}}